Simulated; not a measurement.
{"series": "Loss of H from SnHₙ as a radical, in the gas", "what_changes": "the number of ligands, n", "about": "These values are gathered from the members' own records, and the series may have further members that aren't given here. A pair of members is compared in the methods that have both. The methods disagree on it if two put it in opposite orders, each by more than any stated margin, and it's otherwise too close to tell if one is within that margin. Signs are counted likewise. A percentage is null where the mean size is within the margin. Agreement between methods doesn't show that they're right.", "quantities": [{"quantity": "the reaction's enthalpy at 298 K, in kJ/mol", "methods_and_checks": ["Single points, in Gaussian bases, on PBE0-D3(BJ) structures, with shared vibrational and spin–orbit terms. CCSD(T) is in a triple-zeta basis, with MP2's correction to quadruple zeta. A member may never have been made. The check that follows covers only the members that are marked as within it. On 36 measured main-group bond enthalpies (nearly all to H, halogens or alkyls, and none of them to Ga or In), ωB97M-V is off by a mean of 10 kJ/mol (3.1%), and passes the marks that were set beforehand."], "members": [{"member": "SnH3", "note": "It's within the check.", "ωB97M-V": 205.0, "PBE0-D3(BJ)": 204.4, "r²SCAN-D4": 216.7, "ωB97M(2)": 204.7, "CCSD(T)": 199.2}, {"member": "SnH2", "note": "It's within the check. SnH has a degenerate ground state, whose spin–orbit lowering (about 13 kJ/mol to first order) is treated only roughly, and may be missed in part or wholly. Every method shares that error.", "ωB97M-V": 252.6, "PBE0-D3(BJ)": 244.2, "r²SCAN-D4": 247.1, "ωB97M(2)": 252.7, "CCSD(T)": 252.9}, {"member": "SnH", "note": "It's within the check. SnH has a degenerate ground state, whose spin–orbit lowering (about 13 kJ/mol to first order) is treated only roughly, and may be missed in part or wholly. Every method shares that error. Sn has a degenerate ground state, whose spin–orbit lowering (about 31 kJ/mol to first order) is treated only roughly, and may be missed in part or wholly. Every method shares that error.", "ωB97M-V": 237.0, "PBE0-D3(BJ)": 229.0, "r²SCAN-D4": 235.2, "ωB97M(2)": 234.2, "CCSD(T)": 233.7}], "agreement": {"margin": 4.0, "all methods": {"on_each_member's_sign": {"agree": 3, "disagree": 0}, "on_each_pair's_order": {"agree": 3, "disagree": 0}}, "PBE0-D3(BJ) against ωB97M-V": {"on_each_member's_sign": {"agree": 3, "disagree": 0}, "on_each_pair's_order": {"agree": 3, "disagree": 0}, "mean_difference": -5.67, "mean_absolute_difference_as_percent_of_the_mean_size": 2.4, "mean_absolute_difference_in_changes_between_members_as_percent_of_their_mean_size": 16.4}, "r²SCAN-D4 against ωB97M-V": {"on_each_member's_sign": {"agree": 3, "disagree": 0}, "on_each_pair's_order": {"agree": 3, "disagree": 0}, "mean_difference": 1.47, "mean_absolute_difference_as_percent_of_the_mean_size": 2.7, "mean_absolute_difference_in_changes_between_members_as_percent_of_their_mean_size": 36.1}, "ωB97M(2) against ωB97M-V": {"on_each_member's_sign": {"agree": 3, "disagree": 0}, "on_each_pair's_order": {"agree": 3, "disagree": 0}, "mean_difference": -1.0, "mean_absolute_difference_as_percent_of_the_mean_size": 0.5, "mean_absolute_difference_in_changes_between_members_as_percent_of_their_mean_size": 6.1}, "CCSD(T) against ωB97M-V": {"on_each_member's_sign": {"agree": 3, "disagree": 0}, "on_each_pair's_order": {"agree": 3, "disagree": 0}, "mean_difference": -2.93, "mean_absolute_difference_as_percent_of_the_mean_size": 1.4, "mean_absolute_difference_in_changes_between_members_as_percent_of_their_mean_size": 12.8}}}, {"quantity": "the length of the bond that breaks, in Å", "methods_and_checks": ["Relaxed in PBE0-D3(BJ), in the DFT code. On 33 measured gas-phase bond lengths, PBE0-D3(BJ) is off by a mean of 0.009 Å (0.5%), and passes the marks that were set beforehand."], "members": [{"member": "SnH3", "PBE0-D3(BJ)": 1.716}, {"member": "SnH2", "PBE0-D3(BJ)": 1.774}, {"member": "SnH", "PBE0-D3(BJ)": 1.779}]}]}